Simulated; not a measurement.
{"formula": "TiCoPt2", "space_group": "P4/mmm", "property": "Bader charges", "method": {"name": "r²SCAN, with Bader's analysis of the density", "program": "our DFT code", "known_error": "In our tests on over 100 crystals, our DFT code's and VASP's mean charges of an element differed by 0.01 e in the median, and by about 0.3 e at most, in perchlorates, where our DFT code's match a calculation with all the electrons."}, "notes": ["A Bader charge is not an oxidation state: in a salt it's usually smaller, and in an alloy it also counts how the atoms share the space.", "Our own script averages the atoms' charges, and gives any maximum of the density on a bond between two like atoms of a non-metal or metalloid to those atoms.", "Electrons between the atoms, as in an electride, count as an atom's unless the density has a maximum there.", "The values leave out spin–orbit coupling.", "The remaining notes are on the crystal's structure and ground state.", "r²SCAN can give a metal moments that are too large, or that the real one lacks, and can choose the wrong order."], "values": {"mean_charges_e": {"Ti": 1.62, "Co": 0.23, "Pt": -0.92}, "mean_basin_volumes_Å3": {"Ti": 8.8, "Co": 11.2, "Pt": 18.1}}, "structure": {"cell": {"a": 3.852, "c": 3.782}, "sites": [["Ti", "1a", 0, 0, 0], ["Co", "1c", 0.5, 0.5, 0], ["Pt", "2e", 0, 0.5, 0.5]], "relaxed_in": "r²SCAN", "starting_structure": "a calculated one from the Alexandria database"}, "ground_state": {"method": "r²SCAN", "program": "our DFT code", "energy_above_hull_meV_per_atom": 0, "magnetic_order": "antiferromagnetic"}, "run_times": {"this_property": ["Our DFT code, r²SCAN single point with Bader charges (8 atoms, 810 k-points, spin-polarised): 43 s on 4 vCPUs (AMD EPYC)."]}}